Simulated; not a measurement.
{"formula": "SrGa", "space_group": "P-1", "property": "electric field gradients and quadrupole couplings", "method": {"name": "r²SCAN", "program": "dft", "known_error": "In our tests on 74 crystals, 83 quadrupole couplings of various elements lay typically 10% from the measured ones, and within 25% four times in five, though small ones can be far off."}, "notes": ["The gradients are for atoms at rest. Vzz is the tensor's principal value of largest size. A coupling is the size of eQVzz/h, for the isotope's tabulated quadrupole moment Q (Stone, IAEA, INDC(NDS)-0833, 2021). A site's number counts its element's sites in the structure's order."], "caution": "Some of these results are doubtful; see the notes after them.", "structure": {"cell": {"a": 6.101, "b": 6.366, "c": 6.683, "alpha": 68.35, "beta": 77.34, "gamma": 83.95}, "sites": [["Sr", "2i", 0.1686, 0.2948, 0.3566], ["Sr", "2i", 0.2757, 0.8481, 0.9307], ["Ga", "2i", 0.2853, 0.3883, 0.807], ["Ga", "2i", 0.3776, 0.7345, 0.4439]], "relaxed_in": "r²SCAN", "starting_structure": "a guess, made by putting other elements into another crystal's structure, and relaxing or resizing it with learned potentials"}, "values": {"sites": {"Sr1": {"Vzz_1e21_V_per_m2": 4.81, "asymmetry": 0.42, "isotope": "87Sr", "quadrupole_coupling_size_MHz": 35.4, "highest_NQR_line_MHz": 5.82}, "Sr2": {"Vzz_1e21_V_per_m2": 4.08, "asymmetry": 0.83, "isotope": "87Sr", "quadrupole_coupling_size_MHz": 30.1, "highest_NQR_line_MHz": 4.72}, "Ga1": {"Vzz_1e21_V_per_m2": 3.34, "asymmetry": 0.89, "Vzz_axis": "at 48° to its shortest bond (to Ga)", "isotope": "69Ga", "quadrupole_coupling_size_MHz": 13.8, "highest_NQR_line_MHz": 7.78}, "Ga2": {"Vzz_1e21_V_per_m2": -5.68, "asymmetry": 0.11, "Vzz_axis": "at 35° to its shortest bond (to Ga)", "isotope": "69Ga", "quadrupole_coupling_size_MHz": 23.5, "highest_NQR_line_MHz": 11.8}}}, "ground_state": {"method": "r²SCAN", "program": "dft", "energy_above_hull_meV_per_atom": 35, "magnetic_order": "none"}, "notes_on_the_results": {"notes": ["By Löwdin's projections, Ga1's p orbital along the axis of Vzz holds 0.70 electrons, and the two across it 0.83 each on average; Ga2's p orbital along the axis of Vzz holds 0.78 electrons, and the two across it 0.73 each on average. These counts move charge from anions to cations, so they compare only between sites with like neighbours, and to about 0.03 electron. In our tests an imbalance of under 0.2 electron followed the gradient poorly.", "At Sr1 and Sr2, a coarser mesh of k-points may change the gradient by up to a quarter, or by 0.04 × 10²¹ V/m² where it is small.", "Where the asymmetry is near 1, Vzz's sign and axis say little.", "The remaining notes are on the crystal's structure and ground state.", "Another structure of this formula, one built by analogy with a form of SrIn, in space group Cmcm, lies 9 meV per atom below the crystal."]}, "run_times": {"this_property": ["r²SCAN single point with electric field gradients, 2 runs (8 atoms): 27 s (840 k-points) and 49 s (1,872 k-points) on 16 vCPUs (AMD EPYC).", "r²SCAN single point (8 atoms, 392 k-points): 19 s on 16 vCPUs (AMD EPYC).", "Together these used 25 vCPU-minutes."]}}